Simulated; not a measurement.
{"formula": "Ho5Ni2In4", "space_group": "Pbam", "property": "plasma frequency and Fermi velocity", "method": {"name": "r²SCAN", "program": "Our DFT code and BoltzTraP2 26.3.1", "known_error": "In our tests on 28 metals, its plasma frequencies missed the measured ones by 13% in the median and were mostly too high, most of all in the magnets Fe and FeSn, at 1.7 and 2.6 times the measured."}, "notes": ["BoltzTraP2 interpolated the bands from 528 irreducible k-points. The sums over the Fermi surface are at 300 K, without spin–orbit coupling. The plasma frequency is Drude's, unscreened. All electrons are taken to have one mean free path λ, which isn't calculated. Correlations that make electrons heavier are left out.", "The remaining notes are on the crystal's structure and ground state.", "Ho is calculated as trivalent, with its 4f electrons held in the core, so their moment and levels are left out. Its PAW file is pslibrary's, regenerated with an added f projector that was set by agreement with VASP."], "structure": {"cell": {"a": 7.885, "b": 17.77, "c": 3.569}, "sites": [["Ho", "2a", 0, 0, 0], ["Ho", "4g", 0.116, 0.4124, 0], ["Ho", "4g", 0.2463, 0.222, 0], ["Ni", "4h", 0.0256, 0.3045, 0.5], ["In", "4h", 0.0719, 0.8479, 0.5], ["In", "4h", 0.2069, 0.5701, 0.5]], "relaxed_in": "r²SCAN", "starting_structure": "a calculated one from the Materials Project"}, "values": {"plasma_frequency_eV": 2.94, "rms_fermi_velocity_1e5_m_per_s": 3.46, "resistivity_times_mean_free_path_1e-16_ohm_m2": 22.0, "lowest_plasma_frequency_eV": 1.73, "highest_plasma_frequency_eV": 4.12, "resistivity_times_mean_free_path_along_best_axis_1e-16_ohm_m2": 12.9, "resistivity_times_mean_free_path_along_worst_axis_1e-16_ohm_m2": 49.5}, "ground_state": {"method": "r²SCAN", "program": "our DFT code", "energy_above_hull_meV_per_atom": 1, "magnetic_order_without_4f_moments": "none"}, "notes_on_the_results": {"notes": ["The plasma frequency is 4.12 eV along c, 2.45 along a and 1.73 along b, with a root mean square of 2.94. On their own k-mesh, these sums have 0.63 states per eV and atom at the Fermi level.", "The resistivity times λ is 12.9 × 10⁻¹⁶ Ω m² along c, 26.0 along a and 49.5 along b, with a harmonic mean of 22.0."]}, "run_times": {"this_property": ["Our DFT code, r²SCAN single point with band energies, 7 runs (22 atoms, 96 k-points): from 28 s (bands at 40 k-points) to 2.1 min (bands at 320 k-points) on 16 vCPUs, summing to 9.0 min.", "BoltzTraP2, band interpolation and Boltzmann transport, 4 runs (22 atoms, 14 bands): from 3 s (40 irreducible k-points) to 6 s (528 irreducible k-points) on 4 vCPUs (AMD EPYC), summing to 17 s.", "Together these used 2.4 vCPU-hours."]}}